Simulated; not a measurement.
{"formula": "Na6MgS4", "space_group": "P6_3mc", "property": "point defect", "of": {"defect": "interstitial H"}, "method": {"name": "r²SCAN supercell at one k-point, searched from several starting structures in PBEsol, corrected for its size, and set against HSE06's band edges", "program": "VASP 6.6.1, with our DFT code for the band edges and the permittivity, and pydefect 0.10.1 for the correction", "known_error": "Hydrogen's levels were 0.07 eV from measured ones on average in eight semiconductors, though in wide gaps it came out deep where a shallow state is also seen; formation energies were 0.5 eV off for Schottky and Frenkel pairs, nearly all in halides, and a like calculation of neutral oxygen vacancies was 0.8 eV off."}, "notes": ["Charges from +1 to −1 were calculated, in a supercell of 66 atoms whose images lie 11.4 Å apart. There, at one mean-value k-point, away from Γ, VASP relaxed twelve defect structures with PBEsol, and then, with r²SCAN, the best at each charge that the defect held. A relaxation stops, often at its first step in the second functional, once it is predicted to gain under 4 meV more in the first or 8 meV in the second, and that gain is counted. One that runs out of steps may have up to 50 meV left. The size correction (after Kumagai and Oba) uses a static permittivity of 7.9.", "Aligned by the mean electrostatic potential, HSE06's valence-band top lies 0.42 eV below r²SCAN's, and its conduction-band bottom 0.04 eV below r²SCAN's, whose gap is 3.18 eV with the supercell's settings. Unless it is said below, a deep level stays put while those edges move, so its depth changes by that edge's shift.", "Only its likeliest places were calculated, so a lower one may have been missed. Only the nearest neighbours are listed, so longer bonds may be left out. HSE06 often makes so wide a gap too narrow, by a few tenths of an eV or, in the widest, by over 2 eV, so levels may lie further from one edge or both than is given, and one just inside the true gap may be missed. The edges' error also passes into the formation energies of charged states, and of those with a shallow or localised carrier.", "The remaining notes are on the crystal's structure and ground state.", "The gap in r²SCAN is typically 20 to 30% too narrow, by our tests."], "caution": "Some of these results are doubtful; see the notes after them.", "structure": {"cell": {"a": 9.001, "c": 6.933}, "sites": [["Na", "6c", 0.146, 0.854, 0], ["Na", "6c", 0.467, 0.533, 0.3301], ["Mg", "2b", "1/3", "2/3", 0.713], ["S", "2b", "1/3", "2/3", 0.0632], ["S", "6c", 0.1856, 0.8144, 0.6041]], "relaxed_in": "r²SCAN", "starting_structure": "a guess, made by putting other elements into another crystal's structure, and relaxing or resizing it with learned potentials"}, "values": {"host_band_gap_eV": 3.56, "stable_charges": [1, -1], "further_charges_may_be_stable": true, "transition_levels": [{"charges": "+1/-1", "above_valence_band_eV": 2.22, "below_conduction_band_eV": 1.34}], "formation_energy_with_fermi_level_at_valence_band_top_eV": {"+1": -0.41, "-1": 4.04}, "formation_energy_with_fermi_level_in_mid_gap_eV": 1.37, "growth_for_these_energies": {"favours_the_defect": "most", "chemical_potentials_from_elements_at_0_K_eV": {"H": -0.71}, "in_equilibrium_with": ["H₂ gas at 1000 K and 1 bar"]}}, "ground_state": {"method": "r²SCAN", "program": "our DFT code", "energy_above_hull_meV_per_atom": 0, "magnetic_order": "none"}, "notes_on_the_results": {"notes": ["The level (+1/−1) takes more than one electron at once, but there the charge 0 lies 0.01 eV higher with its electron self-trapped (and its self-interaction taken out), so near that a negative U isn't shown.", "At a charge of +1, it has 1 S at 1.35 Å, and one Na atom has moved 1.1 Å away from it. At a charge of −1, it has 3 Na at 2.25 Å.", "The following capture's numbers are only for information, and aren't settled, since one of its two states is never stable. At a charge of 0 the defect can capture a hole from the valence-band top, which frees 2.23 eV. The atoms then move, by 5.5 amu^½ Å in mass-weighted distance, and give 2.01 eV to phonons, so the emission peaks at 0.23 eV. Of that relaxation, 0.29 eV is the correction for the cell's size, mostly for the ions' polarisation beyond it. The motion and its forces are only those within the cell. By the forces that set off that motion, the phonons' mean energy is 107 meV, and so the Huang–Rhys factor is 19. That makes the band 1.09 eV wide at half its height in the cold, and 1.11 eV at 300 K. The two states' parabolas cross 0.01 eV up, which is the classical barrier to capture without light. Any error in HSE06's gap passes into these energies. This capture is at the level (+1/0), 2.23 eV above the valence-band top and 1.33 eV below the conduction-band bottom. That isn't among the levels above, since the state at a charge of 0 misses being stable by 0.01 eV where it comes nearest. In that state the electron traps itself. 47% of its orbital is on one S, with 31% on one H nearby. The S's bond to H, of 1.35 Å, lengthens by 0.44 Å, its bond to Mg, of 2.57 Å, shortens by 0.09 Å, and its 6 bonds to Na, of 2.81 to 3.33 Å, shorten by between 0.03 and 0.17 Å. The S moves 0.21 Å relative to those neighbours.", "With the Fermi level at the valence-band top, the formation energy is 1.82 eV at a charge of 0. By these runs that charge is never stable.", "H₂ is taken as no richer than at 1000 K and 1 bar, and all else is at 0 K. Steam and hydrogen's other gaseous compounds are counted only as solids at 0 K, so in a crystal that hydrogen reduces easily the true formation energy is higher. With the Fermi level less than 0.41 eV above the valence-band top its energy is below zero, so it would form until it had pushed the Fermi level back."]}, "run_times": {"this_property": ["Our DFT code, r²SCAN single point (22 atoms, 36 k-points): 21 s on 4 vCPUs (Intel Xeon).", "Our DFT code, HSE06 single point (22 atoms, 12 k-points): 41 s on 16 vCPUs (Intel Xeon).", "Our DFT code, r²SCAN single point with band energies (22 atoms, 80 k-points, bands at 4 k-points): 26 s on 4 vCPUs (Intel Xeon).", "Our DFT code, r²SCAN DFPT Γ-point phonons, permittivity and Born charges with their ground state (22 atoms, 36 k-points, further k-points of its own for the field's response): 86 s on 16 vCPUs (Intel Xeon).", "pydefect, finite-size charge corrections, 18 runs: 2 to 4 s each on 4 vCPUs, summing to 46 s.", "Its runs, timed or not, include those on the perfect crystal, and any on an element, but not those behind its hull of competing phases."]}}